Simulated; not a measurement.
{"formula": "La2PdS3", "space_group": "C2/c", "property": "Bader charges", "method": {"name": "r²SCAN+rVV10, with Bader's analysis of the density", "program": "our DFT code", "known_error": "In our tests on over 100 crystals, our DFT code's and VASP's mean charges of an element differed by 0.01 e in the median, and by about 0.3 e at most, in perchlorates, where our DFT code's match a calculation with all the electrons."}, "notes": ["Sites are numbered by element in the order of the structure's list, and are given only where an element's atoms differ by 0.05 e or more.", "A Bader charge is not an oxidation state: in a salt it's usually smaller, and in an alloy it also counts how the atoms share the space.", "Our own script averages the atoms' charges, and gives any maximum of the density on a bond between two like atoms of a non-metal or metalloid to those atoms.", "The remaining notes are on the crystal's structure and ground state.", "The gap in r²SCAN+rVV10 is typically 20 to 30% too narrow, by our tests."], "structure": {"cell": {"a": 12.976, "b": 7.177, "c": 7.251, "beta": 116.77}, "sites": [["La", "8f", 0.1434, 0.1957, 0.1595], ["Pd", "4e", 0, 0.507, 0.25], ["S", "4e", 0, 0.9447, 0.25], ["S", "8f", 0.1988, 0.4939, 0.4598]], "relaxed_in": "r²SCAN+rVV10", "starting_structure": "a calculated one from the Alexandria database"}, "values": {"mean_charges_e": {"La": 1.89, "Pd": -0.22, "S": -1.19}, "charges_of_unlike_sites_e": {"S1": -1.27, "S2": -1.15}, "mean_basin_volumes_Å3": {"La": 21.2, "Pd": 24.4, "S": 28.0}}, "ground_state": {"method": "r²SCAN+rVV10", "program": "our DFT code", "energy_above_hull_meV_per_atom": 92, "magnetic_order": "none"}, "run_times": {"this_property": ["Our DFT code, r²SCAN+rVV10 single point with Bader charges (12 atoms, 120 k-points): 13 s on 16 vCPUs (AMD EPYC)."]}}